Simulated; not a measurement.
{"formula": "Na3NiH5", "space_group": "Cmcm", "property": "surface energy and band edges", "of": {"face": "(1 1 1)", "termination": "Na, with Na at 1.20 Å beneath it as cut"}, "method": {"name": "r²SCAN on a slab, with HSE06 for the band edges that are marked so", "program": "dft", "known_error": "In our tests on ten faces, ionisation energies were on average 0.4 eV off in HSE06 and 0.8 in r²SCAN, and up to 1.1 and 1.7 too low (MgO), and seven faces' affinities 0.3 and 0.4 eV off on average, and up to 0.9 and 1.2; the surface energy is untested."}, "notes": ["The cut isn't flat, but goes round some atoms.", "The cut breaks 30.5 Na–H (2.23 to 2.64 Å) bonds per nm², for the two new faces together.", "The slab is bare and stoichiometric. A learned potential (PET-OMat) chose its cut and starting positions, from which r²SCAN relaxed it, with its middle held. A reconstruction may have been missed."], "caution": "Some of these results are doubtful; see the notes after them.", "structure": {"cell": {"a": 7.536, "b": 6.89, "c": 7.402}, "sites": [["Na", "4c", 0, 0.1723, 0.25], ["Na", "8e", 0.2919, 0, 0], ["Ni", "4c", 0, 0.7472, 0.25], ["H", "4c", 0, 0.5069, 0.25], ["H", "8f", 0, 0.2048, 0.5494], ["H", "8g", 0.2002, 0.7722, 0.25]], "relaxed_in": "r²SCAN", "starting_structure": "a calculated one from the Open Quantum Materials Database", "slab": {"atoms": 90, "thickness_A": 21.0, "surface_cell": {"a": 5.11, "b": 8.99, "gamma": 87.1}}}, "values": {"surface_energy_J_per_m2": 0.39, "ionisation_energy_eV": 2.24, "electron_affinity_eV": 1.66, "ionisation_energy_hse06_eV": 2.76, "electron_affinity_hse06_eV": 1.14, "gap_at_face_eV": 0.58, "tensile_surface_stress_averaged_over_directions_N_per_m": 0.2, "outer_atoms_move_out_from_slab_middle_A": {"Na": -0.82}}, "ground_state": {"method": "r²SCAN", "program": "dft", "energy_above_hull_meV_per_atom": 9, "magnetic_order": "none"}, "notes_on_the_results": {"notes": ["Relaxing moves Na atoms by up to 1.6 Å, so the values are of a face that has rearranged, and may no longer end as it was cut.", "Another cut of this face gives 0.42 J/m².", "The remaining notes are on the crystal's structure and ground state.", "At its size, the gap in r²SCAN is typically 20 to 40% too narrow, by our tests, and can be under half the real one."]}, "run_times": {"this_property": ["The learned potential PET-OMat, first guess at the structure, which DFT may not use (18 atoms): 12 s on 4 vCPUs (Intel Xeon).", "The learned potential PET-OMat, screening and relaxations of candidate slabs, 3 runs (at most 128 atoms): from 2.0 min (1 face) to 14 min (13 faces) on 16 vCPUs (AMD EPYC), summing to 20 min.", "r²SCAN relaxation in a fixed cell, 8 runs (cell with vacuum): from 20 s (54 atoms, 12 k-points, 5 steps) to 95 s (90 atoms, 15 k-points, 6 steps) on 16 vCPUs (Intel Xeon), summing to 7.6 min.", "r²SCAN single point, 11 runs (cell with vacuum): from 14 s (54 atoms, 8 k-points) to 86 s (90 atoms, 24 k-points) on 16 vCPUs (Intel Xeon), summing to 7.0 min.", "r²SCAN single point, 4 runs: from 20 s (18 atoms, 168 k-points) to 30 s (18 atoms, 216 k-points) on 4 vCPUs (Intel Xeon), summing to 1.7 min.", "r²SCAN single point with band energies, 4 runs (cell with vacuum): from 62 s (90 atoms, 20 k-points, bands at 16 k-points) to 1.8 min (72 atoms, 24 k-points, bands at 22 k-points) on 16 vCPUs (Intel Xeon), summing to 6.2 min.", "r²SCAN single point with band energies (18 atoms, 108 k-points, bands at 1 k-point): 8 s on 4 vCPUs (Intel Xeon).", "HSE06 single point, 5 runs: from 29 s (18 atoms, 108 k-points) to 3.1 min (54 atoms, 12 k-points, cell with vacuum) on 16 vCPUs, summing to 9.2 min.", "Together these used 13 vCPU-hours.", "These runs were for 4 cuts of its faces together."]}}